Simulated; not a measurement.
{"film": "Mo5Si3", "face": "Mo₅Si₃(110)", "precursor": "MoO2Br2", "co_reactants": ["Si3H8"], "about": "A calculated cycle of thermal atomic layer deposition (ALD), in growth on one face of the film itself, so it says nothing of nucleation on another material. Its values are calculated, and use a measurement only where they say so. The precursor and the process may never have been tried, and volatility wasn't calculated. * marks an adsorbed species, (g) a gas and (s) a solid. Formulas show which atoms are joined, and no multiple bonds.", "caveat": "In rev-vdW-DF2's tests of this slab with Cl, CO and an adatom, a finer k-mesh than the energies' moved an energy of adsorption by up to 0.01 eV (0.7%), a wider cell (where the site was the same) by 0.010 eV (0.5%), and more held layers by 0.11 eV (5.8%), where the percentages are of those energies' mean size.", "series": ["Thermal ALD on Mo₅Si₃(110) with Si3H8, in which the metal's precursor changes", "Thermal ALD on Mo₅Si₃(110) from MoO2Br2, in which the co-reactant changes", "Thermal ALD from MoO2Br2 and Si3H8, in which the film or its face changes"], "conditions": "MoO2Br2 at 10 Pa for 2 s, then Si3H8 at 100 Pa for 10 s, each followed by 5 s in vacuum.", "method": {"slab": "The slab was cut from the crystal at rev-vdW-DF2's lattice (a = 9.661, c = 4.905 Å), and is 6.8 Å thick, with its lowest 39% of atoms held and Si outermost. In rev-vdW-DF2 it had the lowest surface energy of 18 endings of 3 low-index faces that aren't polar, each in its smallest cell, at chemical potentials midway between those of the film's equilibria with its two neighbouring solids.", "dft": "Plane-wave PAW DFT in our DFT code. Each adsorbed fragment and each step was calculated alone on a slab about 11 to 14 Å wide. Learned potentials proposed poses and paths, and rev-vdW-DF2 gave the structures and the adsorbates' harmonic vibrations. r²SCAN+rVV10, optB88-vdW and RPBE are single points on those. optB88-vdW is close kin to rev-vdW-DF2, so their agreement shows little. RPBE has no dispersion, and can leave a molecule unbound on those structures, which acts as a false barrier to its landing, so its kinetics means little for bulky precursors.", "network": "The steps were listed by rule: the loss of each ligand, the scissions of small fragments, chosen transfers of H and of ligands, and the ways to volatile products. A step outside that list may be faster. A metal complex or silane that any of our cycles doses is taken only in the pose in which it lands, even where a step makes it on the face. Some have a form that is lower by 0.2 to about 2 eV, so such a step can be far too slow.", "rates": "Harmonic transition-state theory, on the adsorbates' own modes less a saddle's lowest, with those under 50 cm⁻¹ raised to that, and ideal gases with their full entropy. There's no tunnelling, and equivalent paths count once. Diffusion and a molecule's landing in its adsorbed state are assumed to have no barrier. An atom joins or leaves a solid, with no barrier, as a bare adatom. On a flat face a lone one usually lies well above the solid, so the last ligand may leave more easily at a real step or island. A metal atom can also do so with one of the face's O, as at a kink, and in a further run with one halogen. Either can give etching, which may or may not be real. Where DFT's layers of a compound film's own elements, or of Al or Zn, gather into islands, atoms also pass straight between those and the solids, which can speed etching as well as growth, though a step's values are a lone adatom's. Other atoms first have to leave theirs.", "simulation": "Our own mean-field rate equations, with 15 sites a nm² and nothing fitted to measurements, ran from the clean face for up to 100 cycles. Residues can go on building up for thousands, so even a growth that isn't marked as still changing may later fall, or stop. By-products never return, one with a metal, Si or B but no C or H leaves no faster than its vapour pressure in that functional allows (where it isn't also a reactant, and the calculated solids and 100 Pa of O2 can make it up; RPBE's is often many powers of ten above the others', and can give false etching), and the face keeps its structure. In a cycle, residues stay on top and block the face, and a solid that their chemical potentials favour is only noted. The precursor was also run by itself, on the steps that all its cycles on this face share, and once more with its metal's carbides, nitrides, oxides and phosphides free to grow and one atomic layer of the film within reach. Any carbon of its own can also become graphite, with no barrier, in a third such run, and in no other. In those three its own O, and its N except on a nitride, are crowded as its other fragments are. No other solid has a surface of its own, so the model can miss the growth of an oxide that ends a real window. The cycles ended sooner only where they repeated exactly, or were very slow to integrate. Any others are marked as still changing if their deposit varied by over 5% plus 0.005 atoms a nm² in the last 30, unless they swing. A swing's mean can depend on the time steps. The metal and each calculated compound of the film's two elements can grow, with no barrier to nucleation or to mixing, though a bare metal atom reaches a compound only through its pure solid, and one atomic layer of the earlier film can react in each cycle, or in the whole of a reactant's run by itself. Many windows rest on that depth. Si or B that nothing takes up stays adsorbed, so its dose limits itself by assumption. Bare foreign adatoms that are under 1e-20 a site name no solid, unless the face also holds islands of them, or bare carbon chains.", "crowding": "A fragment's binding weakens as in DFT's layers of it, or of one with the same two or more atoms other than H, and steeply beyond the densest, which a small cell can make too sharp for a large ligand. Any other, and NH3, is raised by the layer's spreading pressure times its van der Waals footprint, and if it's volatile by at most its binding. Any attraction in DFT's layers is left out, unless single atoms gather into islands. A gas with a calculated vapour pressure counts as volatile above 1e-4 Pa, a sharp switch that can itself start or stop the growth. Only this cycle's own layers lend their curves, so another cycle on this face may crowd the same fragment differently. A molecule that may lie on top of the layer takes almost no room, so one that evaporates slowly can pile up past a layer. A metal complex's saddle is raised as its reactants are, and any other by the mean of its two sides. There are no hydrogen bonds between unlike species, so NH3 and H2O are hindered too much. In 5678 of our rev-vdW-DF2 calculations of a fragment or a saddle in a layer of another, made after this rule was chosen, the mean rise was 0.52 eV, and 0.80 eV by this rule, whose mean error was 0.50 eV (77% of the rises' mean size). 40% of those layers were of O, CO, Cl or F, and 75% on pure metals. A full layer can jam, since a step's products need their whole size in it, which can give a false lack of growth. Growth can be very sensitive to those sizes: making one residue 7% smaller cut one cycle's a hundredfold, and giving fragments that differ only in H their own sizes, in place of one, moved some onsets by over 200 K, in several functionals alike. The model also assumes that H crowds only H, that bare metal atoms crowd only each other, that a co-reactant's own O, N, halogen, Si, B, Al or Zn species crowd only each other (but for O beside a halide or oxide precursor), and that all the rest crowd each other. In DFT's layers those groups do crowd each other. The assumption stands in for a real layer's defects and for reactions on top of it, so the groups' amounts can add up to more than a real face holds. One further run has a single group."}, "checks_against_measurements": ["This model missed our pass mark against published processes (70% of each outcome right, and temperatures within 50 K, better than guessing their median and 75% in order). So did an earlier version, whose cases guided its changes. It ran at its own doses, on flat faces, and is fitted to no case, but wasn't built blind to any. Growth counted, self-limited or not, at any temperature that the paper tried, unless one foreign solid stayed favoured. The figures are rev-vdW-DF2's. Its new cases are too few for a pass. Of 6 processes that grew the metal, it grew it in 3, but all of those are just old cases with one more dose. In 6 that grew an oxide or a nitride, it grew no metal, but nothing else either. For 7 precursors, its temperatures of decomposition were a mean 219 K from the published ones (42% of the absolute temperature; +162 K with its sign), or 120 K (23%; +40 K) if their carbon can become graphite, against 85 K for guessing their median. Many of the published ones are only upper bounds, and one is disputed. On the old cases, which are no test of the changes, it grew the metal in 19 of the 24 that did (RPBE in 4, and rev-vdW-DF2 in 2 if every adsorbate crowds every other), and wrongly in 3 of the 11 that didn't. It was off by 78 K (16%; +58 K) in 18 lowest reported temperatures of growth, against 47 K for guessing, and by 267 K (50%; +255 K) in 8 of decomposition, or 126 K (24%; +37 K) with graphite, against 86 K. Temperatures outside 50 to 650 °C count as those ends, and without graphite 9 of the 15 precursors didn't decompose below 650 °C. Most of the processes that grew the metal burn the ligands of Ru, Rh or Ir, and none confirms the model's growth from a chloride, or of a silicide or an aluminide.", "The model also missed our pass mark on published processes for Co, Cu, Ni, Pt, W and four nitrides, with no silicide or aluminide among them. They were listed beforehand, but the model was then changed after runs on closely related cycles, and a few weren't calculated. In rev-vdW-DF2 it grew the metal in 13 of 15 that did (7 if every adsorbate crowds every other, and 4 in RPBE), though two of those were only a Cu precursor's own decomposition. The count stayed at 13 until more of nitrogen's steps were added, which made it 14, but that came after these results had been seen, so the gain is no test. It grew the metal in just 2 of 12 more that had been set aside as poorer tests. It grew a conducting nitride in 2 of 10 that did, and only from 450 °C. Of 28 that gave an oxide, another nitride or nothing, it wrongly grew the conductor in 11 (4 with that crowding), and nothing in 14. With O₂ or O₃ as the only co-reactant, all 12 processes of Co, Cu, Ni and W really gave oxides, but it gave the metal in 7. It was off by a mean 122 K (23% of the absolute temperature; +89 K with its sign) in 11 lowest reported temperatures of growth, most of all on the nitrides, against 79 K for guessing their median. In 11 temperatures of decomposition, many only bounds and none on Cu or Ni, it was off by 264 K (51%; +264 K), or 135 K (26%; +84 K) with graphite, against 66 K. Those figures count as 650 °C the 2 that didn't grow below that, and the 7 that didn't decompose (1 with graphite).", "Against the tabulated enthalpies of 26 whole reactions of 12 precursors (halides, carbonyls and RuO₄), for each molecule of precursor, the mean absolute error was 1.57 eV (47% of the mean size) in rev-vdW-DF2, 1.59 (47%) in r²SCAN+rVV10, 1.94 (57%) in optB88-vdW and 1.76 (52%) in RPBE. Every one was too far uphill in every method, so the methods' spread doesn't show this error. VASP repeated three of them in all but RPBE, and was a further 0.05 to 0.36 eV uphill (2% to 13% of the error). In rev-vdW-DF2, 93 differences between them of over 0.3 eV (5.1 on average) were 15% off, and 95% had the right sign. So rev-vdW-DF2 missed our pass mark (0.5 eV and 15%). For 3 that burn two precursors' ligands, the mean absolute error was 5.53 eV (8.9% of the mean size) in rev-vdW-DF2, 4.46 (7.1%) in r²SCAN+rVV10, 5.67 (9.1%) in optB88-vdW and 4.88 (7.8%) in RPBE. So rev-vdW-DF2 missed our pass mark (the same).", "Against 15 barriers of small molecules on Ru, Rh, Ir and NiAl, derived from measurements (three are those of functionals that match molecular beams, one of them RPBE), the mean absolute error was 0.41 eV (46% of the mean size) in rev-vdW-DF2, 0.50 (55%) in r²SCAN+rVV10, 0.35 (39%) in optB88-vdW and 0.16 (18%) in RPBE. On average rev-vdW-DF2 put the 7 from the gas 0.56 eV (77%) too low, the 5 splittings on the surface 0.29 eV (31%) too low and the 3 recombinations 0.28 eV (22%) too high. In rev-vdW-DF2, 29 differences between them of over 0.2 eV (0.87 on average) were 58% off, and 86% had the right sign. So rev-vdW-DF2 missed our pass mark (0.2 eV and 25%, with differences under 50% off and 85% right in sign). RPBE met it. Trends between faces are barely tested. No measured case had a halogen, a precursor or a large ligand, or was on Mo or a silicide.", "Against 9 binding energies of H, O and small molecules on Ru, Rh and Ir, derived from measurements, the mean absolute error was 0.33 eV (29% of the mean size) in rev-vdW-DF2, 0.49 (43%) in r²SCAN+rVV10, 0.33 (29%) in optB88-vdW and 0.29 (25%) in RPBE. In rev-vdW-DF2, all of them were too strong. RPBE's error is mostly that of NH₃ and two alkanes, which it binds too weakly or not at all. In rev-vdW-DF2, 7 differences between them of over 0.2 eV (0.61 on average) were 25% off, and 100% had the right sign. So rev-vdW-DF2 missed our pass mark (0.2 eV and 25%, with differences under 50% off and 85% right in sign). Trends between faces are barely tested. No measured case had a halogen, a precursor or a large ligand, or was on Mo or a compound."], "this_network": {"fragments": 52, "steps": {"with a saddle": 65, "with no saddle on their lowest proposed path": 7, "with an estimated top": 8, "dropped, since a fragment of theirs falls apart by itself": 1}, "layers": 8}, "how_steps_are_given": "Each functional's list is the reaction energy and the barrier (electronic, in eV), and log10 of the rate constant per second at 200, 300 and 400 °C. All are for the bare face, and count from reactants that lie apart, so crowding changes them. A rate is the constant times each reactant's coverage, and a landing's is for one site at its dose's pressure. The bonds and the prefactor are rev-vdW-DF2's, and the prefactor goes with the electronic barrier at 300 °C. The lists of fastest steps rank only scissions, chosen transfers and desorption, and not additions or most other reverse steps, which may be faster.", "cycle": {"simulation": "rev-vdW-DF2's at 575 °C", "outcome": "self-limited growth, off the film's composition, with solid SiO2 favoured", "its last cycle's balance for each Mo atom, to two figures, without traces but with side reactions, which an endless supply of gas can make huge": "1.4 MoO2Br2(g) + 1.8 Si3H8(g) → MoSi2(s) + 0.065 MoOBr3(g) + 0.33 MoOBr2(g) + 0.97 SiBr2(g) + 2.4 SiO(g) + 7.2 H2(g)", "route": "One closed route along that cycle's net flows, for one unit of MoSi2. Others run beside it, so its net reaction needn't be the balance.", "net": {"reaction": "MoO2Br2(g) + 5/3 Si3H8(g) → MoSi2(s) + SiBr2(g) + 2 SiO(g) + 20/3 H2(g)", "electronic energy, and free energy at 200, 300 and 400 °C with each gas at 1 bar, in eV": {"rev-vdW-DF2": [0.95, -3.14, -3.91, -4.68], "r²SCAN+rVV10": [1.88, -2.21, -2.98, -3.75], "optB88-vdW": [1.46, -2.63, -3.4, -4.17], "RPBE": [1.72, -2.36, -3.13, -3.91]}, "agreement": "The functionals agree on the sign at 300 °C, where they differ by up to 0.93 eV, or 28% of its mean size.", "by_other_methods": {"about": "Enthalpy at 298 K, partly from measurement. The gases and the solid's free atoms are in each method, in Gaussians, with rev-vdW-DF2's vibrations. The atoms condense by their elements' measured enthalpies of sublimation (CRC Handbook, 2000), and a compound forms from its elements in rev-vdW-DF2. It has no spin–orbit coupling, whose lowering of a heavy atom would put deposition further downhill. No rate or simulation uses it. Against the tabulated enthalpies of 12 reductions of gaseous halides and oxides by H₂, the mean absolute error was 0.46 eV (20% of the mean size) in ωB97M-V, 0.55 (23%) in ωB97M(2) and 0.35 (15%) in CCSD(T). So ωB97M-V missed our pass mark (0.5 eV and 15%). On the 26 reactions by which the slabs' methods were checked, the mean absolute error was 0.72 eV (21% of the mean size) in ωB97M-V, 0.85 (25%) in ωB97M(2) and 0.32 (9.4%) in CCSD(T). On the 3 that burn ligands, the mean absolute error was 1.68 eV (2.7% of the mean size) in ωB97M-V, 1.68 (2.7%) in ωB97M(2) and 0.32 (2.1%) in CCSD(T) (on the 1 that gave a value). No scored case had Rh or Ir.", "enthalpy_at_25_°C_eV": {"CCSD(T)": -0.42, "ωB97M-V": -0.91, "ωB97M(2)": 0.05}}}, "doses": [{"dose": "MoO2Br2", "sum": "MoO2Br2(g) + 3 Si* → MoSi2(s) + SiBr2(g) + 2 O*", "steps": [{"step": "MoO2Br2(g) → MoO2Br2*", "rev-vdW-DF2": [-2.96, 0.0, 3.7, 3.6, 3.6], "r²SCAN+rVV10": [-3.33, 0.0, 3.7, 3.6, 3.6], "optB88-vdW": [-2.85, 0.0, 3.7, 3.6, 3.6], "RPBE": [-0.96, 0.0, 3.7, 3.6, 3.6]}, {"step": "MoO2Br2* → MoO2Br* + Br*, with no saddle by assumption", "note": "Many starts of MoO2Br2* fell apart as they relaxed on the learned potential PET-MAD, so the simulation lets it split and rejoin with no saddle, beside any path that has one. DFT didn't test that.", "reaction_energy_eV": {"rev-vdW-DF2": -0.78, "r²SCAN+rVV10": -0.75, "optB88-vdW": -0.81, "RPBE": -0.83}}, {"step": "MoO2Br* → MoO2* + Br*", "note": "Its lowest proposed path only rose, with no saddle, so the barrier is a lower bound for that path.", "rev-vdW-DF2": [0.05, 0.4, 8.8, 9.6, 10.1], "r²SCAN+rVV10": [0.11, 0.46, 8.2, 9.0, 9.6], "optB88-vdW": [0.01, 0.35, 9.3, 10.0, 10.5], "RPBE": [-0.24, 0.04, 12.6, 12.7, 12.8], "log10_prefactor": 13.0}, {"step": "MoO2* → MoO* + O*", "rev-vdW-DF2": [-0.22, 0.32, 9.1, 9.7, 10.2], "r²SCAN+rVV10": [-0.25, 0.36, 8.7, 9.4, 9.9], "optB88-vdW": [-0.22, 0.32, 9.2, 9.8, 10.2], "RPBE": [-0.27, 0.22, 10.2, 10.6, 10.9], "bonds_at_the_saddle": "Mo–O 3.18 Å", "log10_prefactor": 12.6}, {"step": "MoO* → Mo(s) + O*, as at a kink, with no saddle by assumption", "reaction_energy_eV": {"rev-vdW-DF2": -1.42, "r²SCAN+rVV10": -1.5, "optB88-vdW": -1.4, "RPBE": -0.92}}, {"step": "1/2 Mo(s) + Si* → 1/2 MoSi2(s)", "times": "2", "reaction_energy_eV": {"rev-vdW-DF2": -0.9, "r²SCAN+rVV10": -0.98, "optB88-vdW": -0.83, "RPBE": -0.88}}, {"step": "Br* + Si* → SiBr*", "rev-vdW-DF2": [0.26, 1.01, 2.1, 3.9, 5.3], "r²SCAN+rVV10": [0.26, 1.18, 0.2, 2.4, 4.0], "optB88-vdW": [0.2, 0.95, 2.7, 4.5, 5.7], "RPBE": [0.1, 1.1, 1.1, 3.1, 4.6], "bonds_at_the_saddle": "Si–Br 2.64 Å", "log10_prefactor": 12.8}, {"step": "SiBr* + Br* → SiBr2*", "rev-vdW-DF2": [0.48, 1.05, 1.7, 3.6, 5.0], "r²SCAN+rVV10": [0.52, 1.16, 0.5, 2.6, 4.1], "optB88-vdW": [0.44, 1.04, 1.8, 3.7, 5.1], "RPBE": [0.39, 1.02, 2.0, 3.9, 5.2], "bonds_at_the_saddle": "Br–Si 2.74 Å", "log10_prefactor": 12.9}, {"step": "SiBr2* → SiBr2(g)", "rev-vdW-DF2": [2.64, 2.64, -10.1, -5.4, -2.1], "r²SCAN+rVV10": [2.96, 2.96, -13.5, -8.2, -4.5], "optB88-vdW": [2.63, 2.63, -10.0, -5.3, -2.0], "RPBE": [1.8, 1.8, -1.2, 2.0, 4.2], "log10_prefactor": 17.8}]}, {"dose": "Si3H8", "sum": "5/3 Si3H8(g) + 2 O* → 2 SiO(g) + 20/3 H2(g) + 3 Si*", "steps": [{"step": "Si3H8(g) → SiH2SiH2SiH2* + 2 H*", "times": "5/3", "note": "No minimum was found for Si3H8*, whose pieces stand for it.", "rev-vdW-DF2": [-3.7, 0.0, 4.9, 4.9, 4.8], "r²SCAN+rVV10": [-3.93, 0.0, 4.9, 4.9, 4.8], "optB88-vdW": [-3.52, 0.0, 4.9, 4.9, 4.8], "RPBE": [-2.33, 0.0, 4.9, 4.9, 4.8]}, {"step": "SiH2SiH2SiH2* → SiH2SiH2* + SiH2*", "times": "5/3", "rev-vdW-DF2": [0.22, 0.85, 3.9, 5.5, 6.5], "r²SCAN+rVV10": [0.21, 0.76, 4.9, 6.2, 7.2], "optB88-vdW": [0.24, 1.05, 1.7, 3.7, 5.0], "RPBE": [0.21, 0.92, 3.2, 4.9, 6.0], "bonds_at_the_saddle": "Si–Si 2.85 Å", "log10_prefactor": 12.9}, {"step": "SiH2SiH2* → 2 SiH2*", "times": "5/3", "rev-vdW-DF2": [-0.08, 0.25, 10.2, 10.6, 10.9], "r²SCAN+rVV10": [-0.02, 0.22, 10.5, 10.8, 11.1], "optB88-vdW": [-0.13, 0.37, 8.9, 9.5, 9.9], "RPBE": [-0.04, 0.36, 9.0, 9.6, 10.0], "bonds_at_the_saddle": "Si–Si 2.94 Å", "log10_prefactor": 12.8}, {"step": "SiH2* → SiH* + H*", "times": "5", "rev-vdW-DF2": [-0.3, 0.32, 9.5, 10.0, 10.4], "r²SCAN+rVV10": [-0.38, 0.19, 10.9, 11.2, 11.4], "optB88-vdW": [-0.24, 0.39, 8.8, 9.4, 9.9], "RPBE": [-0.25, 0.24, 10.3, 10.7, 10.9], "bonds_at_the_saddle": "Si–H 1.88 Å", "log10_prefactor": 12.8}, {"step": "SiH* → Si* + H*", "times": "5", "rev-vdW-DF2": [0.0, 0.35, 9.8, 10.4, 10.8], "r²SCAN+rVV10": [0.0, 0.4, 9.2, 9.9, 10.4], "optB88-vdW": [0.08, 0.36, 9.7, 10.3, 10.7], "RPBE": [-0.04, 0.26, 10.7, 11.2, 11.5], "bonds_at_the_saddle": "Si–H 2.01 Å", "log10_prefactor": 13.5}, {"step": "Si* + O* → SiO*", "times": "2", "rev-vdW-DF2": [0.19, 0.59, 6.7, 7.8, 8.6], "r²SCAN+rVV10": [0.29, 0.74, 5.2, 6.5, 7.5], "optB88-vdW": [0.12, 0.58, 6.9, 8.0, 8.7], "RPBE": [0.26, 0.59, 6.8, 7.8, 8.6], "bonds_at_the_saddle": "O–Si 2.30 Å", "log10_prefactor": 13.0}, {"step": "SiO* → SiO(g)", "times": "2", "rev-vdW-DF2": [2.32, 2.32, -7.3, -3.2, -0.3], "r²SCAN+rVV10": [2.62, 2.62, -10.6, -5.8, -2.6], "optB88-vdW": [2.24, 2.24, -6.5, -2.5, 0.3], "RPBE": [1.66, 1.66, -0.3, 2.6, 4.7], "log10_prefactor": 17.2}, {"step": "2 H* → H2*", "times": "20/3", "note": "Its top is the highest of several saddles.", "rev-vdW-DF2": [1.01, 1.18, 2.1, 4.3, 6.0], "r²SCAN+rVV10": [1.17, 1.29, 0.9, 3.4, 5.2], "optB88-vdW": [0.96, 1.14, 2.5, 4.7, 6.3], "RPBE": [0.86, 1.11, 2.8, 5.0, 6.5], "bonds_at_the_saddle": "H–H 0.76 Å", "log10_prefactor": 14.8}, {"step": "H2* → H2(g)", "times": "20/3", "rev-vdW-DF2": [0.06, 0.06, 11.4, 11.4, 11.3], "r²SCAN+rVV10": [0.05, 0.05, 11.5, 11.4, 11.4], "optB88-vdW": [0.07, 0.07, 11.3, 11.2, 11.2], "RPBE": [-0.01, 0.0, 12.2, 12.0, 11.8], "log10_prefactor": 11.9}]}]}, "competing_reactions": {"fastest_steps_of_each_reactant_and_ligand": {"MoO2Br2*": [{"step": "MoO2Br2* → MoO2Br* + Br*, with no saddle by assumption", "values": "as above"}, {"step": "MoO2Br2* → MoOBr2* + O*", "rev-vdW-DF2": [-1.03, 0.4, 9.0, 9.7, 10.2], "r²SCAN+rVV10": [-1.1, 0.45, 8.5, 9.3, 9.9], "optB88-vdW": [-1.04, 0.39, 9.1, 9.8, 10.3], "RPBE": [-1.03, 0.4, 9.0, 9.7, 10.3], "bonds_at_the_saddle": "Mo–O 2.38 Å", "log10_prefactor": 13.2}, {"step": "MoO2Br2* → MoO2Br* + Br*", "rev-vdW-DF2": [-0.78, 0.52, 8.1, 9.0, 9.7], "r²SCAN+rVV10": [-0.75, 0.62, 7.1, 8.2, 9.0], "optB88-vdW": [-0.81, 0.42, 9.2, 10.0, 10.5], "RPBE": [-0.83, 0.14, 12.1, 12.4, 12.5], "bonds_at_the_saddle": "Mo–Br 3.34 Å", "log10_prefactor": 13.6}, {"step": "MoO2Br2* → MoO2Br2(g)", "rev-vdW-DF2": [2.96, 2.96, -11.6, -6.2, -2.5], "r²SCAN+rVV10": [3.33, 3.33, -15.6, -9.6, -5.4], "optB88-vdW": [2.85, 2.85, -10.4, -5.3, -1.7], "RPBE": [0.96, 0.96, 9.7, 11.3, 12.4], "log10_prefactor": 19.7}]}, "the_precursor_alone": {"about": "One dose and purge of the precursor on the clean face at 400 °C, in rev-vdW-DF2's simulation.", "gases_given_off_less_taken_up_per_nm2": {"MoO2Br2(g)": -15, "MoOBr3(g)": 9.3, "MoBr4(g)": 0.051, "SiBr2(g)": 0.049, "MoOBr2(g)": 0.0085}, "left_on_each_nm2": {"O*": 20, "SiBr2*": 0.5}, "one_of_its_routes": "1/12 Mo5Si3(s) + MoO2Br2(g) → 1/4 Mo3Si(s) + 2/3 MoOBr3(g) + 4/3 O*", "steps": [{"step": "MoO2Br2(g) → MoO2Br2*", "values": "as above"}, {"step": "MoO2Br2* → MoOBr2* + O*", "times": "2/3", "values": "as above"}, {"step": "MoO2Br2* → MoO2Br* + Br*, with no saddle by assumption", "times": "1/3", "values": "as above"}, {"step": "MoO2Br* → MoO2* + Br*", "times": "1/3", "values": "as above"}, {"step": "MoOBr2* + Br* → MoOBr3*", "times": "2/3", "rev-vdW-DF2": [0.88, 1.13, 0.8, 2.8, 4.3], "r²SCAN+rVV10": [0.96, 1.21, -0.1, 2.2, 3.8], "optB88-vdW": [0.85, 1.09, 1.2, 3.2, 4.6], "RPBE": [0.72, 0.94, 2.8, 4.5, 5.7], "bonds_at_the_saddle": "Mo–Br 3.46 Å", "log10_prefactor": 12.8}, {"step": "MoOBr3* → MoOBr3(g)", "times": "2/3", "rev-vdW-DF2": [3.66, 3.66, -18.3, -11.7, -7.1], "r²SCAN+rVV10": [3.82, 3.82, -20.0, -13.1, -8.3], "optB88-vdW": [3.55, 3.55, -17.1, -10.7, -6.2], "RPBE": [1.78, 1.78, 1.7, 4.8, 7.0], "log10_prefactor": 20.5}, {"step": "MoO2* → MoO* + O*", "times": "1/3", "values": "as above"}, {"step": "MoO* → Mo(s) + O*, as at a kink, with no saddle by assumption", "times": "1/3", "values": "as above"}, {"step": "3/4 Mo5Si3(s) → 5/4 Mo3Si(s) + Si*", "times": "1/5", "reaction_energy_eV": {"rev-vdW-DF2": 0.93, "r²SCAN+rVV10": 1.01, "optB88-vdW": 0.9, "RPBE": 0.94}}, {"step": "5/3 Mo(s) + Si* → 1/3 Mo5Si3(s)", "times": "1/5", "reaction_energy_eV": {"rev-vdW-DF2": -1.21, "r²SCAN+rVV10": -1.34, "optB88-vdW": -1.14, "RPBE": -1.21}}]}, "by_thermodynamics": {"about": "Each reactant's most favourable overall reaction by itself or with the film, whatever its rate, among the calculated solids and this network's gases, by rev-vdW-DF2's free energy at 300 °C.", "MoO2Br2": {"reaction": "11/8 Mo5Si3(s) + MoO2Br2(g) → 21/8 Mo3Si(s) + SiO2(s) + 1/2 SiBr4(g)", "electronic energy, and free energy at 200, 300 and 400 °C with each gas at 1 bar, in eV": {"rev-vdW-DF2": [-3.68, -2.92, -2.78, -2.64], "r²SCAN+rVV10": [-4.26, -3.5, -3.36, -3.22], "optB88-vdW": [-3.89, -3.13, -2.99, -2.85], "RPBE": [-2.57, -1.81, -1.67, -1.53]}, "agreement": "The functionals agree on the sign at 300 °C, where they differ by up to 1.69 eV, or 63% of its mean size."}, "Si3H8": {"reaction": "3/7 Mo5Si3(s) + Si3H8(g) → 15/7 MoSi2(s) + 4 H2(g)", "electronic energy, and free energy at 200, 300 and 400 °C with each gas at 1 bar, in eV": {"rev-vdW-DF2": [-2.48, -3.83, -4.08, -4.33], "r²SCAN+rVV10": [-2.49, -3.85, -4.09, -4.35], "optB88-vdW": [-1.86, -3.22, -3.46, -3.72], "RPBE": [-1.88, -3.23, -3.48, -3.73]}, "agreement": "The functionals agree on the sign at 300 °C, where they differ by up to 0.63 eV, or 17% of its mean size."}}, "decomposition_in_the_gas": {"method": "Single points in Gaussian bases in our DFT code, on PBE0-D3(BJ) structures, for the single steps that a search with the learned potential OrbMol-v2 found likeliest. Saddles have transition-state theory's rates, and bonds that break without one a ceiling, from rejoining at every collision. The rates are for 10 Pa of the vapour in 100 Pa of N2, and are forward ones alone, so less is lost where the products rejoin. Surfaces, chains and routes of several steps aren't counted, and can be far faster. Against 5 measured rates of silanes' and aluminium alkyls' eliminations at high pressure, the rates were off by a mean factor of 18.1 in ωB97M-V, 19.8 in PBE0-D3(BJ) and 86.0 in r²SCAN-D4. As free-energy barriers, in ωB97M-V, 8 differences between them of over 0.2 eV (0.68 on average) were 29% off, and 100% had the right sign. So ωB97M-V missed our pass mark (tenfold, with differences under 50% off and 85% right in sign). No transition metal's rate was checked, nor the slowing at low pressure. These rates aren't in the simulation.", "MoO2Br2": {"fastest_at_400_°C": "MoO2Br2 → MoO2Br + Br", "log10 of a ceiling on the calculated channels' forward rate per second at 200, 300 and 400 °C": {"ωB97M-V": [-20.3, -14.4, -10.3], "PBE0-D3(BJ)": [-22.4, -16.1, -11.7], "r²SCAN-D4": [-24.1, -17.5, -12.9], "ωB97M(2)": [-22.9, -16.5, -12.0], "CCSD(T)": [-22.0, -15.8, -11.5]}}, "Si3H8": {"fastest_at_400_°C": "Si3H8 → SiH3SiH + SiH4", "log10 of a ceiling on the calculated channels' forward rate per second at 200, 300 and 400 °C": {"ωB97M-V": [-6.4, -2.3, 0.6], "PBE0-D3(BJ)": [-8.8, -4.2, -1.2], "r²SCAN-D4": [-8.9, -4.2, -1.1], "ωB97M(2)": [-6.9, -2.7, 0.2], "CCSD(T)": [-7.0, -2.7, 0.2]}}}}, "simulated_growth": {"about": "Simulated every 25 °C. Growth is the metal's atoms a nm² in the last cycle, and counts from 0.15. It's unlimited, as in chemical vapour deposition, if it's over 30 or if a dose of the precursor by itself still deposits over a quarter as much after 200 to 1,900 s of it, on the shared steps, which lack any traps or routes that this cycle's add. That deposit may then still be changing, by tenfold or more. What one reactant deposits otherwise is named at about that share, and etching is a net loss of the metal. Such rates assume an endless supply of gas. Self-limited growth needn't be saturated, since the cycle may clear the residues that stop a reactant by itself. A window is where growth is self-limited, the metal's share of the deposit is within 9 at.% of the film's, the precursor doesn't go on depositing with its residues, and no foreign solid is named. One is named only if it's favoured at the end of every dose (in unlimited growth, of the precursor's), among the elements and the incomplete set of compounds, nearly all binary, that were calculated. The face also has to hold over one atom a nm² of each of its foreign elements, even if only in whole ligands, so a solid may be favoured within a window too. Of several, the one that gains most for each of its atoms is named, though another may be more stable. Where the cycles swing, and no solid passes that test in all of them, one that passes it in over half of them is named. All four functionals put every checked deposition from a halide, a carbonyl or RuO4 too far uphill, by about half of its enthalpy's mean size, so a lack of growth, or etching, may be false even where they agree.", "doubt": "MoOBr2 or SiO leaves as fast as its vapour pressure in the model allows at 550 to 650 °C in rev-vdW-DF2; 375 °C in r²SCAN+rVV10; 550 to 650 °C in optB88-vdW; 425 to 550 °C in RPBE. That rate is an upper bound, and the pressure can be several powers of ten off, so any etching, onset or end of growth there is unsure. Near or below the simulated amounts of O*, DFT's layers rebuild the face or react, so their saturation is unsure, and a real face may go on reacting.", "rev-vdW-DF2": {"outcomes": {"50 to 550 °C": "no growth of Mo5Si3, with solid SiO2 favoured", "575 to 650 °C": "self-limited growth, off the film's composition, with solid SiO2 favoured"}, "°C": [100, 150, 200, 250, 300, 350, 400], "Mo in a cycle": [0, 0, 0, 0, 0, 0, 0], "Si in a cycle": [0, 0.0086, 0, 0, 0, 0, 0], "Mo from the precursor alone": [0, 0.0092, 0, 0, 0, 0, 0], "still_changing_in_the_last_cycle": "150 °C", "earlier_cycles_that_did_grow_where_the_last_doesn't,_if_ten_or_more": {"175 °C": 15}, "where_the_layer_swings_from_cycle_to_cycle_so_that_the_last_ones'_mean_is_given": "625 °C", "at_400_°C_where_the_cycles_give_no_growth": {"left_on_each_nm2": {"O*": 20, "Si*": 18}}}, "r²SCAN+rVV10": {"outcomes": {"50 to 650 °C": "no growth of Mo5Si3, with solid SiO2 favoured"}, "°C": [100, 150, 200, 250, 300, 350, 400], "Mo in a cycle": [0, 0, 0, 0, 0, 0, 0], "Si in a cycle": [0, 0, 0, 0, 0, 0, 0], "Mo from the precursor alone": [0, 0, 0, 0, 0, 0, 0], "still_changing_in_the_last_cycle": "200 °C", "at_400_°C_where_the_cycles_give_no_growth": {"left_on_each_nm2": {"O*": 20, "Si*": 18}}}, "optB88-vdW": {"outcomes": {"50 to 575 °C": "no growth of Mo5Si3, with solid SiO2 favoured", "600 to 650 °C": "self-limited growth, off the film's composition, with solid SiO2 favoured"}, "°C": [100, 150, 200, 250, 300, 350, 400], "Mo in a cycle": [0, 0, 0, 0, 0, 0, 0], "Si in a cycle": [0, 0, 0, 0, 0, 0, 0], "Mo from the precursor alone": [0, 0.023, 0, 0, 0, 0, 0], "still_changing_in_the_last_cycle": "150 °C", "earlier_cycles_that_did_grow_where_the_last_doesn't,_if_ten_or_more": {"175 °C": 14}, "where_the_layer_swings_from_cycle_to_cycle_so_that_the_last_ones'_mean_is_given": "625 °C", "at_400_°C_where_the_cycles_give_no_growth": {"left_on_each_nm2": {"O*": 20, "Si*": 18}}}, "RPBE": {"outcomes": {"50 to 425 °C": "no growth of Mo5Si3, with solid SiO2 favoured", "450 to 475 °C": "self-limited growth, off the film's composition, with solid SiO2 favoured", "500 to 525 °C": "self-limited growth, off the film's composition", "550 to 650 °C": "self-limited growth, off the film's composition; a dose converts or removes nearly all of the main solid within reach, so the amounts may depend on that assumed depth"}, "°C": [100, 150, 200, 250, 300, 350, 400], "Mo in a cycle": [0, 0, 0, 0, 0, 0, 0.021], "Si in a cycle": [0.0072, 0, 0, 0, 0, 0, 0.042], "Mo from the precursor alone": [0, 0, 0, 0, 0, 0, -0.005], "still_changing_in_the_last_cycle": "100 °C", "earlier_cycles_that_did_grow_where_the_last_doesn't,_if_ten_or_more": {"150 °C": 10}, "at_400_°C_where_the_cycles_give_no_growth": {"left_on_each_nm2": {"Si*": 18, "O*": 9.9}, "most_limiting_step": "SiO* → SiO(g), in the dose and purge of Si3H8. Its barrier on the bare face is 1.66 eV. Made ten times faster both ways, it raises the growth a few cycles later from 0.021 to 0.19, the most of 15 tried that pile up no residue. Over the last 20 of 200 more cycles the mean growth is 0.21 with that haste, and 0.021 without. The gas's vapour pressure may be what limits it."}}, "rev-vdW-DF2, if every adsorbate crowds every other": {"50 to 575 °C": "no growth of Mo5Si3, with solid SiO2 favoured", "600 to 650 °C": "self-limited growth, off the film's composition, with solid SiO2 favoured"}, "rev-vdW-DF2, if a metal atom can join or leave the film with one halogen, as at a kink": {"50 to 550 °C": "no growth of Mo5Si3, with solid SiO2 favoured", "575 to 650 °C": "self-limited growth, off the film's composition, with solid SiO2 favoured"}}, "one_simulated_cycle": {"about": "Cycle 5 of rev-vdW-DF2's simulation at 575 °C, on each nm². Only the largest amounts are given.", "doses": [{"dose": "MoO2Br2", "gases_given_off_less_taken_up": {"MoO2Br2(g)": -0.28, "SiBr2(g)": 0.19, "SiO(g)": 0.15, "MoOBr2(g)": 0.065, "MoOBr3(g)": 0.013}, "left_after_its_purge": {"O*": 20, "Si*": 17}, "change_in_solids": {"MoSi2(s)": 0.2}}, {"dose": "Si3H8", "gases_given_off_less_taken_up": {"H2(g)": 1.4, "Si3H8(g)": -0.35, "SiO(g)": 0.32}, "left_after_its_purge": {"O*": 20, "Si*": 18}, "change_in_solids": {}}]}, "simulated_window_up_to_400_°C": {"rev-vdW-DF2": "none", "r²SCAN+rVV10": "none", "optB88-vdW": "none", "RPBE": "none", "agreement": "No functional has one.", "rev-vdW-DF2, if every adsorbate crowds every other": "none", "rev-vdW-DF2, if a metal atom can join or leave the film with one halogen, as at a kink": "none"}}